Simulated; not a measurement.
{"formula": "TbB2", "space_group": "P6/mmm", "property": "relaxed structure and ground state", "method": {"name": "BLYP", "program": "our DFT code", "in_general": "The crystal is relaxed with density functional theory in our DFT code, a plane-wave PAW code, using BLYP, a GGA functional, with spin. DFT starts from a learned potential's guess (PET-MAD or PET-OMat) where that lies near the starting structure, and from the starting structure too where the guess goes far. A few collinear magnetic orders are tried wherever a moment survives, and the relaxation keeps the starting symmetry unless such an order lowers it. All this is at 0 K, for perfectly ordered crystals, without zero-point energy, spin–orbit coupling, a Hubbard U or long-range dispersion forces.", "caveats": ["Holding 4f in the core can leave false steps in formation energy against La and Lu, which keep it in the valence. We haven't measured them in BLYP. A frozen 4f shell overstates the lanthanides' contraction. In our r²SCAN tests against measured cells, insulators' volumes were typically 2% too large with Pr or Nd and 1 to 2% too small with Dy to Tm, against 0.5% too large with Y, La or Lu.", "Our PAW files hold the 4f electrons of Tb in the core, as those of a trivalent ion, so its 4f moments and levels are left out unless a method treats that shell by name."]}, "notes": ["Tb is calculated as trivalent, with its 4f electrons held in the core, so their moment and levels are left out. Its PAW file is pslibrary's, regenerated by Quantum ESPRESSO 7.5's atomic code with an added f projector that was set by agreement with VASP.", "Holding 4f in the core can leave false steps in formation energy against La and Lu, which keep it in the valence. We haven't measured them in BLYP. A frozen 4f shell overstates the lanthanides' contraction. In our r²SCAN tests against measured cells, insulators' volumes were typically 2% too large with Pr or Nd and 1 to 2% too small with Dy to Tm, against 0.5% too large with Y, La or Lu."], "structure": {"cell": {"a": 3.329, "c": 3.964}, "sites": [["Tb", "1a", 0, 0, 0], ["B", "2d", "1/3", "2/3", 0.5]], "relaxed_in": "BLYP", "starting_structure": "a measured one from the Crystallography Open Database", "before_relaxation": {"space_group": "P6/mmm", "cell": {"a": 3.296, "c": 3.889}, "sites": [["Tb", "1a", 0, 0, 0], ["B", "2d", "1/3", "2/3", 0.5]]}}, "values": {"volume_Å3_per_atom": 12.68, "density_g_per_cm3": 7.88, "formation_energy_eV_per_atom": -0.472, "band_gap_eV": 0.0, "magnetic_order_without_4f_moments": "none"}, "measured": ["Measured at an unlisted temperature: a = 3.296 Å and c = 3.889 Å (High Temperatures-High Pressures 22, 453, 1990; COD 1510844). The relaxed volume is 4.0% larger."], "notes_on_the_results": {"notes": ["Relaxed TbB₂: space group P6/mmm, 3 atoms in the primitive cell, 12.68 Å³ per atom, 7.88 g/cm³", "Neighbours: Tb has 12 B at 2.76 Å and 6 Tb at 3.33 Å. B has 3 B at 1.92 Å and 6 Tb at 2.76 Å.", "Formation energy: −0.472 eV per atom, from hcp Tb (space group P6_3/mmc) and α-rhombohedral B (space group R-3m).", "Magnetism: no moments. No lower state came from starting with parallel spins. Tb's 4f moment is left out, since its 4f electrons are held in the core.", "Band gap (BLYP): none, so it is a metal. The density of states at the Fermi level, averaged over about 0.1 eV, is 0.34 per eV per atom."]}, "run_times": {"this_calculation": ["Our DFT code, BLYP single point, 4 runs (3 atoms): from 1 s (294 k-points, spin-polarised) to 2 s (1,089 k-points, spin-polarised, light settings) on 4 vCPUs (AMD EPYC), summing to 5 s.", "Our DFT code, BLYP relaxation, 2 runs (3 atoms): 3 s (1,210 k-points, 6 steps) and 9 s (6,800 k-points, 5 steps) on 4 vCPUs (AMD EPYC).", "Our DFT code, BLYP single point with band energies (3 atoms, 1,440 k-points, bands at 414 k-points): 2 s on 4 vCPUs (AMD EPYC).", "Together these used 76 vCPU-seconds."]}}